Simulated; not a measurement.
{"formula": "LaPtP", "space_group": "P6_3/mmc", "property": "relaxed structure and formation energy", "method": {"name": "r²SCAN", "program": "our DFT code", "known_error": "On compounds other than oxides and halides in our tests, it missed measured formation enthalpies by 0.06 eV per atom and volumes by 1.6% on average. Its competing phases and elements may have used any of our builds. Put on one zero, their energies agreed within 0.13 meV per atom in nine of ten, but about one magnetic run in fifty ended in another state."}, "notes": ["A learned potential took the relaxation's first steps, and DFT finished it. No distortion of lower symmetry was looked for, except any that an order of spins or orbitals brings, so the crystal may be unstable against one.", "The values with spin–orbit coupling rest on a further run, with no atom moved. All the others leave it out. In our tests on six compounds, our DFT code and VASP differed by 0.01 eV per atom on average in the coupling's effect on the formation energy.", "The hull is built from a list of measured and predicted phases of these elements, in the same method. Most of those were relaxed by a learned potential and then loosely by DFT, which in a few left the potential's cell as it was.", "In our tests the cohesive energies of 22 transition metals missed by 0.4 eV per atom on average, and a compound carries its elements' errors in proportion.", "The states at the Fermi level are averaged over about 0.1 eV.", "A label such as La1 counts that element's sites, in the structure's order.", "The formation energy is relative to double hcp La, fcc Pt and black P (measured enthalpies usually start from red P or else from white P, which lies higher)."], "caution": "Some of these results are doubtful; see the notes after them.", "values": {"formation_energy_eV_per_atom": -1.551, "energy_above_hull_meV_per_atom": 0, "cohesive_energy_eV_per_atom": 5.88, "band_gap_eV": 0.0, "states_at_fermi_level_per_eV_per_atom": 0.28, "unenhanced_sommerfeld_coefficient_mJ_per_K2_per_mol_of_atoms": 0.66, "density_g_per_cm3": 9.52, "volume_Å3_per_atom": 21.21, "magnetic_order": "none", "formation_energy_with_spin_orbit_eV_per_atom": -1.536, "band_gap_with_spin_orbit_eV": 0.0, "states_at_fermi_level_with_spin_orbit_per_eV_per_atom": 0.28, "dimensions_of_bonding": 3, "is_polar": false, "nearest_neighbours_Å": {"Pt–P": 2.45, "La–P": 3.17, "La–Pt": 3.17}, "neighbours": {"La1": "6 P at 3.17 Å and 6 Pt at 3.20 Å [LaP₆ octahedron, angles 84 to 96°]", "La2": "6 Pt at 3.17 Å and 6 P at 3.21 Å [LaP₆ trigonal prism]", "Pt": "3 P at 2.45 Å and 6 La (3 at 3.17 and 3 at 3.20 Å) [PtP₃ trigonal plane]", "P": "3 Pt at 2.45 Å and 6 La (3 at 3.17 and 3 at 3.21 Å)"}, "lowest_mixture_of_other_formulas": [{"formula": "La3Pt4P2", "space_group": "C2/m", "share_of_atoms": 0.375, "formation_energy_eV_per_atom": -1.416, "structure_is_from": "Alexandria"}, {"formula": "La2Pt4P3", "space_group": "I-4m2", "share_of_atoms": 0.375, "formation_energy_eV_per_atom": -1.27, "structure_is_by_analogy": true}, {"formula": "LaP", "space_group": "Fm-3m", "share_of_atoms": 0.25, "formation_energy_eV_per_atom": -1.823, "structure_is_from": "the Materials Project"}], "energy_above_that_mixture_meV_per_atom": -88}, "structure": {"cell": {"a": 4.236, "c": 16.38}, "sites": [["La", "2a", 0, 0, 0], ["La", "2b", 0, 0, 0.25], ["Pt", "4f", "1/3", "2/3", 0.1264], ["P", "4f", "1/3", "2/3", 0.6235]], "relaxed_in": "r²SCAN", "before_relaxation": {"source": "a guess, made by putting other elements into another crystal's structure, and relaxing or resizing it with learned potentials", "space_group": "P6_3/mmc", "cell": {"a": 4.191, "c": 16.729}, "sites": [["La", "2a", 0, 0, 0], ["La", "2b", 0, 0, 0.25], ["Pt", "4f", "1/3", "2/3", 0.1246], ["P", "4f", "1/3", "2/3", 0.6254]]}}, "notes_on_the_results": {"notes": ["Through its 6 P, each La shares faces with 2 La, edges with 6 La and 6 Pt, and corners with 12 La (La–P–La 135°) and 6 Pt. Through its 3 P, Pt shares edges with 6 La, and corners with 6 La and 6 Pt (Pt–P–Pt 120°).", "Another structure of this formula, one built by analogy with a form of SmPtP, in space group P-6m2, lies 4 meV per atom above the crystal, which counts as a tie, and has nearly the same volume.", "The relaxed crystal is itself among the listed phases, one built by analogy with a form of LaNiP.", "No lower state came from starting with parallel spins.", "Its electrons could fill whole bands, but these overlap the next by at least 0.77 eV."]}, "run_times": {"relaxation_and_ground_state": ["The learned potential PET-MAD, first guess at the structure, which DFT may not use (12 atoms): 7 s on 4 vCPUs (AMD EPYC).", "Our DFT code, r²SCAN single point, 5 runs (12 atoms): from 8 s (243 k-points, light settings) to 28 s (72 k-points, spin-polarised) on 4 vCPUs (Intel Xeon), summing to 80 s.", "Our DFT code, r²SCAN relaxation, 2 runs (12 atoms, 5 steps): 8 s (243 k-points) and 12 s (432 k-points) on 16 vCPUs (AMD EPYC).", "Our DFT code, r²SCAN single point with band energies (12 atoms, 243 k-points, bands at 96 k-points): 10 s on 16 vCPUs (AMD EPYC).", "Our DFT code, r²SCAN single point with density of states (12 atoms, 98 k-points, 784-point k-mesh for the density of states): 31 s on 4 vCPUs (Intel Xeon).", "Our DFT code, r²SCAN+SOC single point with density of states (12 atoms, 98 k-points, 784-point k-mesh for the density of states): 17 s on 16 vCPUs (AMD EPYC).", "Together these used 20 vCPU-minutes."]}}